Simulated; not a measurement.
{"formula": "NaLi3(NH2)4", "space_group": "I-4", "property": "surface energy and band edges", "of": {"face": "(1 0 1)", "terminations": ["H, with N at 0.32 Å beneath it as cut", "H, with N at 0.79 Å beneath it as cut"]}, "method": {"name": "r²SCAN on a slab", "program": "dft"}, "notes": ["The cut isn't flat, but goes round some atoms.", "The cut breaks 9.6 Li–N (2.04 to 2.17 Å) bonds per nm², for the two new faces together.", "The slab's two sides differ, so its energy and stress are their means, and any pair of numbers is in the order of the terminations.", "The slab is bare and stoichiometric. A learned potential (PET-OMat) chose its cut.", "The remaining notes are on the crystal's structure and ground state.", "The gap in r²SCAN is typically 20 to 30% too narrow, by our tests."], "caution": "Some of these results are doubtful; see the notes after them.", "structure": {"cell": {"a": 4.993, "c": 11.474}, "sites": [["Na", "2a", 0, 0, 0], ["Li", "2c", 0, 0.5, 0.25], ["Li", "4e", 0, 0, 0.2386], ["N", "8g", 0.2322, 0.2584, 0.3519], ["H", "8g", 0.0771, 0.6767, 0.6383], ["H", "8g", 0.0958, 0.2566, 0.4184]], "relaxed_in": "r²SCAN", "starting_structure": "a calculated one from the Materials Project", "slab": {"atoms": 80, "thickness_A": 22.9, "surface_cell": {"a": 4.99, "b": 6.74, "gamma": 111.8}}}, "values": {"mean_surface_energy_J_per_m2": null, "ionisation_energy_eV": null, "electron_affinity_eV": null}, "ground_state": {"method": "r²SCAN", "program": "dft", "energy_above_hull_meV_per_atom": 0, "magnetic_order": "none"}, "notes_on_the_results": {"notes": ["As cut, the slab has an electric field inside, from a polar cut or from charge that passes between its sides, and it wasn't relaxed. Another termination of this face needn't have one. Such a field tilts a slab's levels, and makes its energy depend on its thickness. So its figures are unreliable, and none is given as a value."], "on_the_method": {"known_error": "None applies, since it gives no value."}}, "run_times": {"this_property": ["The learned potential PET-OMat, first guess at the structure, which DFT may not use (16 atoms): 15 s on 4 vCPUs (AMD EPYC).", "The learned potential PET-OMat, screening and relaxations of candidate slabs, 4 runs (at most 128 atoms): from 4.1 min (1 face) to 20 min (13 faces) on 16 vCPUs, summing to 38 min.", "r²SCAN relaxation in a fixed cell, 4 runs (9 k-points, cell with vacuum): from 33 s (64 atoms, 6 steps) to 77 s (96 atoms, 8 steps) on 16 vCPUs (Intel Xeon), summing to 3.8 min.", "r²SCAN single point, 21 runs: from 5 s (64 atoms, 4 k-points, cell with vacuum) to 9.3 min (160 atoms, 54 k-points, cell with vacuum) on 16 vCPUs, summing to 29 min.", "r²SCAN single point, 4 runs: from 9 s (16 atoms, 63 k-points) to 17 s (32 atoms, 45 k-points) on 4 vCPUs (Intel Xeon), summing to 53 s.", "r²SCAN single point with band energies, 2 runs (96 atoms, 9 k-points, bands at 20 k-points, cell with vacuum): 46 to 87 s each on 16 vCPUs (Intel Xeon).", "r²SCAN single point with band energies, 2 runs (16 atoms, bands at 1 k-point): 5 s (32 k-points) and 8 s (75 k-points) on 4 vCPUs (Intel Xeon).", "HSE06 single point, 3 runs: from 7 s (16 atoms, 32 k-points) to 57 s (64 atoms, 4 k-points, cell with vacuum) on 16 vCPUs (Intel Xeon), summing to 1.9 min.", "Together these used 20 vCPU-hours.", "These runs were for 6 cuts of its faces together."]}}